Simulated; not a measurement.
{"formula": "Pd2ZrSe3", "space_group": "P2_1/m", "property": "Bader charges", "method": {"name": "r²SCAN+rVV10, with Bader's analysis of the density", "program": "our DFT code", "known_error": "In our tests on over 100 crystals, our DFT code's and VASP's mean charges of an element differed by 0.01 e in the median, and by about 0.3 e at most, in perchlorates, where our DFT code's match a calculation with all the electrons."}, "notes": ["Sites are numbered by element in the order of the structure's list, and are given only where an element's atoms differ by 0.05 e or more.", "A Bader charge is not an oxidation state: in a salt it's usually smaller, and in an alloy it also counts how the atoms share the space.", "Our own script averages the atoms' charges, and gives any maximum of the density on a bond between two like atoms of a non-metal or metalloid to those atoms.", "Electrons between the atoms, as in an electride, count as an atom's unless the density has a maximum there."], "values": {"mean_charges_e": {"Pd": -0.08, "Zr": 1.86, "Se": -0.56}, "charges_of_unlike_sites_e": {"Pd1": -0.15, "Pd2": -0.01, "Se1": -0.38, "Se2": -0.59, "Se3": -0.72}, "mean_basin_volumes_Å3": {"Pd": 18.6, "Zr": 13.6, "Se": 26.7}}, "structure": {"cell": {"a": 6.89, "b": 3.859, "c": 9.899, "beta": 96}, "sites": [["Pd", "2e", 0.0796, 0.25, 0.4179], ["Pd", "2e", 0.5856, 0.25, 0.085], ["Zr", "2e", 0.2124, 0.25, 0.7073], ["Se", "2e", 0.5754, 0.25, 0.8203], ["Se", "2e", 0.7094, 0.25, 0.4867], ["Se", "2e", 0.9616, 0.25, 0.1621]], "relaxed_in": "r²SCAN+rVV10", "starting_structure": "a calculated one from the Alexandria database"}, "ground_state": {"method": "r²SCAN+rVV10", "program": "our DFT code", "energy_above_hull_meV_per_atom": 149, "magnetic_order": "none"}, "run_times": {"this_property": ["Our DFT code, r²SCAN+rVV10 single point with Bader charges (12 atoms, 336 k-points): 29 s on 16 vCPUs (Intel Xeon)."]}}